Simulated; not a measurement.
{"formula": "LaBiSb", "space_group": "Cmcm", "property": "electric field gradients and quadrupole couplings", "method": {"name": "r²SCAN+rVV10", "program": "dft", "known_error": "In our tests on 74 crystals, 83 quadrupole couplings of various elements lay typically 10% from the measured ones, and within 25% four times in five, though small ones can be far off."}, "notes": ["The gradients are for atoms at rest. Vzz is the tensor's principal value of largest size. A coupling is the size of eQVzz/h, for the isotope's tabulated quadrupole moment Q (Stone, IAEA, INDC(NDS)-0833, 2021, and for Bi arXiv:2503.19488). The gradients are calculated with harder PAW data than usual, which can change the gradients at elements other than Bi by about a tenth.", "Spin–orbit coupling is left out, which can move the gradients at and beside Bi and Sb. In our tests it moved some heavy elements' by next to nothing, and Bi's in Bi₂Se₃ by over half."], "caution": "Some of these results are doubtful; see the notes after them.", "structure": {"cell": {"a": 4.628, "b": 17.494, "c": 4.543}, "sites": [["La", "4c", 0, 0.1092, 0.25], ["Bi", "4c", 0, 0.4328, 0.25], ["Sb", "4c", 0, 0.7499, 0.25]], "relaxed_in": "r²SCAN+rVV10", "starting_structure": "a calculated one from the Alexandria database"}, "values": {"sites": {"La": {"Vzz_1e21_V_per_m2": 1.98, "asymmetry": 0.93, "isotope": "139La", "quadrupole_coupling_size_MHz": 9.88, "highest_NQR_line_MHz": 1.92}, "Bi": {"Vzz_1e21_V_per_m2": 89.4, "asymmetry": 0.64, "Vzz_axis": "along b", "isotope": "209Bi", "quadrupole_coupling_size_MHz": 913, "highest_NQR_line_MHz": 147}, "Sb": {"Vzz_1e21_V_per_m2": -34.0, "asymmetry": 0.03, "isotope": "121Sb", "quadrupole_coupling_size_MHz": 446, "highest_NQR_line_MHz": 134}}}, "ground_state": {"method": "r²SCAN+rVV10", "program": "dft", "energy_above_hull_meV_per_atom": 88, "magnetic_order": "none"}, "notes_on_the_results": {"notes": ["By Löwdin's projections, Bi's p orbital along the axis of Vzz holds 0.91 electrons, and the two across it 1.23 each on average. These counts move charge from anions to cations, so they compare only between sites with like neighbours, and to about 0.03 electron. In our tests such counts followed large changes of a gradient, but not always those of about 10%.", "At La and Sb, a coarser mesh of k-points may change the gradient by up to a quarter, or by 0.04 × 10²¹ V/m² where it is small.", "Where the asymmetry is near 1, Vzz's sign and axis say little.", "The remaining notes are on the crystal's structure and ground state.", "Another structure of this formula, one from Alexandria in space group Cmcm too but with its atoms arranged differently, lies 27 meV per atom below the crystal."]}, "run_times": {"this_property": ["r²SCAN+rVV10 single point with electric field gradients, 2 runs (6 atoms, 800 eV cutoff): 53 s (1,050 k-points) and 1.7 min (2,160 k-points) on 16 vCPUs (Intel Xeon).", "r²SCAN+rVV10 single point (6 atoms, 512 k-points): 42 s on 4 vCPUs (Intel Xeon).", "Together these used 44 vCPU-minutes."]}}